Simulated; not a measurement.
{"formula": "K2NaAs", "space_group": "P6_3/mmc", "property": "spin–orbit splittings at the band edges", "method": {"name": "r²SCAN with spin–orbit coupling", "program": "dft", "known_error": "In our tests on 11 semiconductors with no atom heavier than tellurium, r²SCAN's split-off energies were typically 5% under the measured ones (in Carrier and Wei, arXiv:cond-mat/0403409), while its gaps are usually too narrow, and its spin splittings have had only one test against measurement (Sakano et al., arXiv:1205.3005)."}, "notes": ["The bands, and so the gap, were made self-consistent with spin–orbit coupling, with no atom moved.", "The crystal has an inversion, which with time reversal keeps every level twofold, so no band's spins are split."], "caution": "The crystal's structure or ground state is in some doubt; see the notes after the results.", "values": {"r²SCAN_gap_without_the_coupling_eV": 0.67, "r²SCAN_gap_with_the_coupling_eV": 0.6, "valence_top_at": "Γ", "conduction_bottom_at": "Γ", "valence_spin_splitting_meV": 0, "valence_spin_splitting_coefficient_α_eV_Å": 0, "conduction_spin_splitting_meV": 0, "conduction_spin_splitting_coefficient_α_eV_Å": 0}, "structure": {"cell": {"a": 5.297, "c": 10.421}, "sites": [["K", "4f", "1/3", "2/3", 0.5852], ["Na", "2b", 0, 0, 0.25], ["As", "2c", "1/3", "2/3", 0.25]], "relaxed_in": "r²SCAN+rVV10", "starting_structure": "a calculated one from the Materials Project"}, "ground_state": {"method": "r²SCAN+rVV10", "program": "dft", "energy_above_hull_meV_per_atom": 0, "magnetic_order": "none"}, "notes_on_the_results": {"notes": ["Without the coupling, neither edge is a threefold level that lies clear of the other bands, so no split-off energy is given.", "The remaining notes are on the crystal's structure and ground state.", "At its size, the gap in r²SCAN+rVV10 is typically 20 to 40% too narrow, by our tests, and can be under half the real one."]}, "run_times": {"this_property": ["r²SCAN single point, 2 runs (8 atoms): 7 s (75 k-points) and 11 s (196 k-points) on 4 vCPUs (Intel Xeon).", "r²SCAN single point with band energies, 2 runs (8 atoms, 108 k-points): 6 s (bands at 3 k-points) and 18 s (bands at 60 k-points) on 4 vCPUs (Intel Xeon).", "r²SCAN+SOC single point with band energies (8 atoms, 75 k-points, with a search for the band edges over many further k-points): 16 s on 16 vCPUs (Intel Xeon).", "Together these used 7.1 vCPU-minutes."]}}